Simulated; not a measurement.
{"formula": "CoMnSeO6", "space_group": "C2/c", "property": "magnetocrystalline anisotropy and orbital moments", "method": {"name": "r²SCAN with spin–orbit coupling, by second variation with a local stand-in for r²SCAN's exchange–correlation kernel in the spins' response", "program": "dft", "known_error": "Our tests hardly cover such a crystal, and so don't give its error."}, "notes": ["These values belong to the calculated collinear order, which may well not be the real one, and another order would have others.", "Orbital moments are means over a site's atoms, within atomic spheres, in second variation, and positive where parallel to the atom's spin.", "The anisotropy field is 2K/M, the magnetic hardness is √(K/μ₀M²), and the bound on the energy product is for a coercivity as large as that field.", "None of the insulators with first-row d³ or high-spin d⁵ ions that we set against measurement had a measured anisotropy over 0.3 meV per magnetic atom. Where the calculated one was larger, PBE and r²SCAN have differed by as much as a factor of two or three.", "The finest k-mesh has 2,048 points, with 102 empty bands and a smearing of 0.1 eV.", "The remaining notes are on the crystal's structure and ground state.", "In our tests on oxides, the gap in r²SCAN with a U missed measured ones by 0.5 eV on average, and was about as often too wide as too narrow.", "r²SCAN+U can choose the wrong magnetic order, or give one to a crystal that really has none.", "With a U, an order of the d orbitals can distort a crystal far more than it really does."], "caution": "Some of these results are doubtful; see the notes after them.", "values": {"anisotropy_constant_MJ_per_m3": 0.95, "anisotropy_energy_meV_per_magnetic_atom": 0.51, "easy_axis": "[1 0 −0.35]", "hard_axis": "[1 0 0.82]", "direction_is_clear_of_the_known_error": null, "anisotropy_field_T": 4.4, "magnetic_hardness_parameter": 2.01, "bound_on_the_energy_product_kJ_per_m3": 59, "spin_magnetisation_T": 0.54, "orbital_moments_μB": {"spins along [1 0 −0.35]": {"Co": -0.004, "Mn": -0.022}, "spins along b": {"Co": 0.004, "Mn": -0.005}}}, "structure": {"cell": {"a": 4.844, "b": 8.116, "c": 8.757, "beta": 94.13}, "sites": [["Co", "4e", 0, 0.3319, 0.25], ["Mn", "4a", 0, 0, 0], ["Se", "4e", 0, 0.6627, 0.25], ["O", "8f", 0.1305, 0.4946, 0.6365], ["O", "8f", 0.158, 0.1806, 0.635], ["O", "8f", 0.1752, 0.1741, 0.1314]], "relaxed_in": "r²SCAN+U (U = 2.3 eV on Co and 1.7 eV on Mn)", "starting_structure": "a calculated one from the Alexandria database"}, "ground_state": {"method": "r²SCAN+U", "program": "dft", "energy_above_hull_meV_per_atom": 119, "magnetic_order": "ferromagnetic", "kind_of_order_is_decided_in_this_method": false}, "notes_on_the_results": {"notes": ["These values may be far off, even in sign, since it is an insulator whose Mn has 4 of one spin's d orbitals, and none of the other's, over 80% full.", "Spin–orbit coupling is added to the collinear state by second variation. In r²SCAN the spin moments within atomic spheres are Mn 3.43 μB. This calculation leaves out the U, so its moments and gap differ from the ground state's.", "The easiest direction comes out as [1 0 −0.35]. Spins along b cost 0.51 meV per magnetic atom more, and along [1 0 0.82], the hardest, 0.55. The barrier between the first two is K = 0.95 MJ/m³.", "In meV per magnetic atom, the energy along b less that along [1 0 −0.35] is made of +0.50 from spin–orbit coupling in second variation and +0.01 from the dipolar fields of every atom's moment, an anion's too (without a sample's shape). Half the change in each element's spin–orbit energy is Co −0.03, Mn +0.55, Se +0.00, O −0.02. That splits what two elements cause together equally between them, and would add up to the first part if second order were exact.", "The anisotropy is for 0 K, and includes the dipolar energy. We haven't tested the orbital moments against measurements. The anisotropy belongs to the distorted crystal, and can be quite different in space group P-31c, with which the relaxation began.", "The remaining notes are on the crystal's structure and ground state.", "The crystal's relaxation began in space group P-31c with 18 atoms in the primitive cell, and didn't keep that symmetry.", "The gap depends on the magnetic order: on the k-points of the final runs in r²SCAN+U, an order with opposed spins at +15.1 meV per Mn has a gap about 0.5 eV wider than the given order's."]}, "run_times": {"this_property": ["r²SCAN single point with force-theorem magnetic anisotropy, 3 runs (18 atoms, spin-polarised): from 37 s (108 k-points) to 4.0 min (256 k-points, 2,048-point k-mesh for the non-self-consistent bands) on 16 vCPUs (AMD EPYC), summing to 5.8 min.", "pymatgen, Ewald sums of magnetic dipoles: 1 s on 4 vCPUs (AMD EPYC).", "Together these used 93 vCPU-minutes."]}}